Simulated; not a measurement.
{"formula": "ScIn(BO3)2", "space_group": "R-3", "property": "shifts of the vibrations at Γ with pressure", "method": {"name": "harmonic modes at Γ, from force constants by perturbation theory in r²SCAN, in cells with 2% less and more volume, with the shape and atoms relaxed", "program": "The DFT code, with our own scripts for the modes and their slopes", "known_error": "In our tests on 14 insulators without moments, half of 62 measured slopes, all under 10 cm⁻¹ per GPa, were met within 0.4, and nine in ten within 1.1."}, "notes": ["A Grüneisen parameter is −d ln ν/d ln V, and a slope is that times the frequency over the bulk modulus, both at zero pressure and 0 K.", "Polar modes are taken at their transverse frequencies.", "In our tests, two codes' Grüneisen parameters differed by up to 0.15 for lines above 170 cm⁻¹, and mostly by up to 0.4 for those from 90 to 150, and none under 90 was compared.", "The remaining notes are on the crystal's structure and ground state.", "The gap in r²SCAN is typically 20 to 30% too narrow, by our tests."], "values": {"highest_mode_slope_cm-1_per_GPa": 4.9, "highest_mode_gruneisen_parameter": 0.67, "least_gruneisen_parameter_of_modes_from_50_cm-1": -0.51, "modes": [{"frequency_cm-1": 175, "symmetry": "Eu", "allowed_in": "infrared", "gruneisen_parameter": -0.51, "slope_cm-1_per_GPa": -0.5, "kinetic_energy_and_motion": "O 49%, In 33%, Sc 16%"}, {"frequency_cm-1": 191, "symmetry": "Au", "allowed_in": "infrared", "gruneisen_parameter": -0.38, "slope_cm-1_per_GPa": -0.4, "kinetic_energy_and_motion": "O 60%, In 33%"}, {"frequency_cm-1": 241, "symmetry": "Eg", "allowed_in": "Raman", "gruneisen_parameter": 1.27, "slope_cm-1_per_GPa": 1.8, "kinetic_energy_and_motion": "O 88%; shifts BO₃ groups"}, {"frequency_cm-1": 248, "symmetry": "Eu", "allowed_in": "infrared", "gruneisen_parameter": 1.14, "slope_cm-1_per_GPa": 1.7, "kinetic_energy_and_motion": "O 40%, Sc 40%, In 20%"}, {"frequency_cm-1": 306, "symmetry": "Ag", "allowed_in": "Raman", "gruneisen_parameter": 0.78, "slope_cm-1_per_GPa": 1.4, "kinetic_energy_and_motion": "O 86%; shifts BO₃ groups"}, {"frequency_cm-1": 314, "symmetry": "Au", "allowed_in": "infrared", "gruneisen_parameter": 0.86, "slope_cm-1_per_GPa": 1.6, "kinetic_energy_and_motion": "Sc 57%, In 24%, O 18%"}, {"frequency_cm-1": 353, "symmetry": "Eu", "allowed_in": "infrared", "gruneisen_parameter": 2.55, "slope_cm-1_per_GPa": 5.3, "kinetic_energy_and_motion": "O 60%, Sc 27%; stretches Sc–O"}, {"frequency_cm-1": 376, "symmetry": "Eg", "allowed_in": "Raman", "gruneisen_parameter": 1.91, "slope_cm-1_per_GPa": 4.3, "kinetic_energy_and_motion": "O 96%; turns BO₃ groups"}, {"frequency_cm-1": 397, "symmetry": "Au", "allowed_in": "infrared", "gruneisen_parameter": 2.53, "slope_cm-1_per_GPa": 6.0, "kinetic_energy_and_motion": "O 65%, Sc 25%; turns BO₃ groups"}, {"frequency_cm-1": 481, "symmetry": "Ag", "allowed_in": "Raman", "gruneisen_parameter": 1.62, "slope_cm-1_per_GPa": 4.6, "kinetic_energy_and_motion": "O 76%, B 24%; turns BO₃ groups"}, {"frequency_cm-1": 637, "symmetry": "Eg", "allowed_in": "Raman", "gruneisen_parameter": 0.61, "slope_cm-1_per_GPa": 2.3, "kinetic_energy_and_motion": "O 92%; bends BO₃ groups"}, {"frequency_cm-1": 645, "symmetry": "Eu", "allowed_in": "infrared", "gruneisen_parameter": 0.75, "slope_cm-1_per_GPa": 2.9, "kinetic_energy_and_motion": "O 91%; bends BO₃ groups"}, {"frequency_cm-1": 714, "symmetry": "Au", "allowed_in": "infrared", "gruneisen_parameter": -0.15, "slope_cm-1_per_GPa": -0.6, "kinetic_energy_and_motion": "B 77%, O 23%; bends BO₃ groups"}, {"frequency_cm-1": 746, "symmetry": "Ag", "allowed_in": "Raman", "gruneisen_parameter": 0.03, "slope_cm-1_per_GPa": 0.1, "kinetic_energy_and_motion": "B 62%, O 38%; bends BO₃ groups"}, {"frequency_cm-1": 937, "symmetry": "Ag", "allowed_in": "Raman", "gruneisen_parameter": 0.58, "slope_cm-1_per_GPa": 3.2, "kinetic_energy_and_motion": "O 100%; stretches B–O symmetrically"}, {"frequency_cm-1": 939, "symmetry": "Au", "allowed_in": "infrared", "gruneisen_parameter": 0.59, "slope_cm-1_per_GPa": 3.3, "kinetic_energy_and_motion": "O 99%; stretches B–O symmetrically"}, {"frequency_cm-1": 1226, "symmetry": "Eu", "allowed_in": "infrared", "gruneisen_parameter": 0.65, "slope_cm-1_per_GPa": 4.8, "kinetic_energy_and_motion": "B 75%, O 25%; stretches B–O antisymmetrically"}, {"frequency_cm-1": 1237, "symmetry": "Eg", "allowed_in": "Raman", "gruneisen_parameter": 0.67, "slope_cm-1_per_GPa": 4.9, "kinetic_energy_and_motion": "B 76%, O 24%; stretches B–O antisymmetrically"}], "bulk_modulus_GPa": 168, "percent_change_of_axes_for_1_percent_of_volume": {"a": 0.21, "c": 0.58}}, "structure": {"cell": {"a": 4.804, "c": 15.387}, "sites": [["Sc", "3a", 0, 0, 0], ["In", "3b", 0, 0, 0.5], ["B", "6c", 0, 0, 0.2503], ["O", "18f", 0.0084, 0.2907, 0.7493]], "relaxed_in": "r²SCAN", "starting_structure": "a calculated one, made by putting other elements into a structure from the Materials Project or the Crystallography Open Database and relaxing it with the learned potential PET-OMat"}, "ground_state": {"method": "r²SCAN", "program": "dft", "energy_above_hull_meV_per_atom": 0, "magnetic_order": "none"}, "notes_on_the_results": {"notes": ["A separate calculation of its harmonic spectrum, by frozen waves, found no imaginary mode at its own wavevectors."]}, "run_times": {"this_property": ["r²SCAN relaxation in a fixed cell, 5 runs (10 atoms, 432 k-points): from 6 s (1 step) to 10 s (4 steps) on 16 vCPUs (AMD EPYC), summing to 41 s.", "r²SCAN DFPT Γ-point phonons with their ground state, 3 runs (10 atoms, 100 k-points): 14 to 22 s each on 16 vCPUs (Intel Xeon), summing to 51 s.", "Together these used 25 vCPU-minutes."]}}